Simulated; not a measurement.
{"formula": "CsSb2F11", "space_group": "P2_1/c", "property": "spin–orbit splittings at the band edges", "method": {"name": "r²SCAN with spin–orbit coupling", "program": "dft", "known_error": "In our tests on 11 semiconductors with no atom heavier than tellurium, r²SCAN's split-off energies were typically 5% under the measured ones (in Carrier and Wei, arXiv:cond-mat/0403409), while its gaps are usually too narrow, and its spin splittings have had only one test against measurement (Sakano et al., arXiv:1205.3005)."}, "notes": ["The bands, and so the gap, were made self-consistent with spin–orbit coupling, with no atom moved.", "The crystal has an inversion, which with time reversal keeps every level twofold, so no band's spins are split.", "The remaining notes are on the crystal's structure and ground state.", "The gap of a halide in r²SCAN is typically 25 to 35% too narrow, by our tests."], "values": {"r²SCAN_gap_without_the_coupling_eV": 5.72, "r²SCAN_gap_with_the_coupling_eV": 5.73, "valence_top_at": "Γ", "conduction_bottom_at": "Γ", "valence_spin_splitting_meV": 0, "valence_spin_splitting_coefficient_α_eV_Å": 0, "conduction_spin_splitting_meV": 0, "conduction_spin_splitting_coefficient_α_eV_Å": 0}, "structure": {"cell": {"a": 7.73, "b": 14.263, "c": 9.558, "beta": 114.52}, "sites": [["Cs", "4e", 0.2358, 0.1297, 0.2248], ["Sb", "4e", 0.2223, 0.6947, 0.807], ["Sb", "4e", 0.2349, 0.0486, 0.7585], ["F", "4e", 0.0081, 0.6284, 0.8438], ["F", "4e", 0.0199, 0.7369, 0.6267], ["F", "4e", 0.0831, 0.5513, 0.1467], ["F", "4e", 0.1489, 0.0244, 0.9127], ["F", "4e", 0.1779, 0.7038, 0.4125], ["F", "4e", 0.2412, 0.5851, 0.706], ["F", "4e", 0.2871, 0.0862, 0.592], ["F", "4e", 0.3468, 0.1596, 0.8627], ["F", "4e", 0.3826, 0.6398, 0.9947], ["F", "4e", 0.4162, 0.7433, 0.2758], ["F", "4e", 0.4537, 0.5254, 0.3445]], "relaxed_in": "r²SCAN", "starting_structure": "a calculated one from the Materials Project"}, "ground_state": {"method": "r²SCAN", "program": "dft", "energy_above_hull_meV_per_atom": 0, "magnetic_order": "none"}, "notes_on_the_results": {"notes": ["Without the coupling, neither edge is a threefold level that lies clear of the other bands, so no split-off energy is given."]}, "run_times": {"this_property": ["r²SCAN+SOC single point with band energies (56 atoms, 12 k-points, with a search for the band edges over many further k-points): 49 s on 16 vCPUs (AMD EPYC)."]}}